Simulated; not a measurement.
{"material": "amorphous Zn₆₂Hf₂₈Al₁₀ oxide", "family": "amorphous oxide semiconductors", "design": {"base": "Zn", "second": "Al", "second_percent": 10, "third": "Hf", "third_percent": 28, "fourth": null, "fourth_percent": 0}, "nominal_atomic_percent": {"Al": 4.29, "Hf": 12.02, "O": 57.08, "Zn": 26.61}, "method": "One cell of this glass, which learned potentials quenched from the melt and DFT then relaxed. One cell's values scatter about the glass's. Springs kept the hot anions from pairing. So fast a quench leaves more disorder than a real glass has, and the composition may really crystallise or unmix. VASP then calculated the cells in r²SCAN+rVV10 at one k-point, without spin. A cell counts as relaxed if no force is over 0.15 eV/Å. A learned potential proposes how the ions follow a strain or a field, and directions in which it slides are pinned. That can leave one cell's modulus a fifth too high. The moduli are Voigt's averages, an upper bound. Neighbours are counted within 1.32 times the cation's usual distance to its three nearest anions, and their means are over the cations. The mean bond length averages each kind of bond's median. The formation energy is from the elements' crystals and molecules, whose runs had their own cutoff and k-meshes, with no correction. The electrons' responses are plain r²SCAN's. The spectrum is of independent electrons on a finer mesh, with the empty bands raised by HSE06's shift. Tauc's line is fitted where α is 30,000 to 200,000 per cm, and no gap is given where it ends well below the cells' lowest transitions. The index is at 633 nm, from ε∞ in a finite field, with that spectrum's dispersion.", "check_against_measurements": {"summary": "Against measurements on dense films and bulk glasses of oxides and oxynitrides, this method's mean error, and its root-mean-square error in a change, were: density 1% low and 5% (45 cases); Young's modulus 18% low and 21% (29 cases); index 1% high and 3% (34 cases); dielectric constant κ 3% low and 37% (76 cases); Tauc gap 13% low and 23% (31 cases, and 1 with no value). Over amorphous materials of all sorts, they were 1% high and 2% for 50 bond lengths, and 1% high and 13% for 53 coordination numbers. No formation energy or thermal conductivity was compared.", "properties": {"density": {"bar": "met", "least_change_taken_as_resolved": "12%"}, "Young's modulus": {"bar": "missed, with an error in a change of 21% (23% among films), against a bar of 11% and 64% for predicting no change", "least_change_taken_as_resolved": "26%"}, "refractive index": {"bar": "missed, with an error in a change of 4.1% among films, against a bar of 3.5% and 19% for predicting no change", "least_change_taken_as_resolved": "7%"}, "dielectric constant κ": {"bar": "missed, with an error in a change of 37% (45% among films), against a bar of 15% and 90% for predicting no change", "least_change_taken_as_resolved": "57%"}, "mean bond length": {"bar": "missed, with an error in a change of 2.7% among films, against a bar of 2% and 22% for predicting no change", "least_change_taken_as_resolved": "4%"}, "mean coordination number": {"bar": "missed, with an error in a change of 13% (15% among films), against a bar of 10% and 69% for predicting no change", "least_change_taken_as_resolved": "17%"}}}, "atoms_in_the_cell": {"Al": 4, "Hf": 12, "O": 56, "Zn": 26}, "density_g_per_cm3": 6.883, "youngs_modulus_gpa": 111.844, "mean_coordination": 4.905, "mean_bond_length_angstrom": 2.022, "formation_energy_ev_per_atom": -2.485, "static_dielectric_constant": 14.57, "refractive_index": 1.999, "bulk_modulus_gpa": 117.761, "shear_modulus_gpa": 41.68, "electronic_dielectric_constant": 3.872, "hse06_gap_between_levels_at_gamma_ev": 3.63, "failures": [], "structure_from_the_learned_potential": {"cubic_cell_side_angstrom": 10.564, "positions_angstrom": {"Al": [[2.345, 6.606, 7.049], [1.752, 8.164, 9.814], [8.534, 1.141, 2.383], [8.181, 8.869, 6.836]], "Hf": [[1.788, 3.312, 6.467], [5.201, 7.861, 8.781], [3.13, 6.171, 1.095], [3.346, 0.278, 6.584], [1.005, 0.49, 1.33], [5.65, 0.972, 1.881], [10.088, 6.352, 5.088], [3.543, 2.914, 3.592], [9.3, 4.649, 1.924], [9.361, 3.822, 7.398], [6.333, 2.61, 7.738], [0.977, 1.069, 8.778]], "O": [[8.002, 10.213, 5.606], [0.179, 4.785, 6.181], [0.0, 5.27, 3.319], [5.472, 6.717, 4.529], [5.784, 4.578, 6.937], [8.767, 6.193, 0.756], [4.985, 3.04, 9.075], [1.512, 10.225, 7.43], [2.73, 4.506, 2.339], [9.704, 1.307, 7.94], [2.843, 7.192, 2.94], [2.555, 4.94, 7.639], [7.475, 0.305, 1.245], [7.491, 4.703, 2.85], [6.688, 7.953, 7.121], [4.534, 1.147, 3.507], [7.212, 1.502, 3.547], [7.049, 0.977, 8.658], [4.329, 9.721, 8.046], [1.572, 6.949, 5.484], [8.185, 5.792, 5.196], [2.803, 1.938, 5.25], [2.894, 4.406, 5.033], [1.395, 9.856, 10.116], [4.026, 7.089, 7.159], [1.716, 1.94, 2.676], [0.532, 3.296, 8.346], [5.302, 3.796, 4.049], [5.066, 6.232, 1.559], [4.524, 0.596, 0.229], [3.061, 4.736, 10.266], [6.302, 8.887, 10.055], [9.067, 9.126, 8.307], [2.596, 1.894, 7.773], [3.523, 7.835, 10.188], [4.864, 2.851, 1.58], [4.691, 9.764, 5.245], [7.728, 8.205, 2.853], [9.546, 8.143, 5.929], [0.154, 2.224, 5.634], [5.241, 1.484, 6.52], [7.93, 2.889, 6.205], [8.081, 3.542, 9.063], [5.955, 6.08, 9.238], [9.987, 0.239, 2.869], [10.04, 0.93, 10.492], [2.287, 9.755, 2.082], [8.8, 5.694, 7.899], [1.937, 1.87, 0.028], [8.96, 2.696, 1.737], [10.401, 7.87, 3.416], [5.112, 9.401, 2.205], [2.044, 10.033, 4.881], [1.366, 7.449, 8.266], [1.224, 7.07, 0.534], [0.074, 4.201, 0.36]], "Zn": [[7.188, 3.378, 4.416], [5.121, 8.068, 5.858], [0.223, 8.806, 7.396], [4.818, 7.619, 2.969], [1.016, 1.055, 4.376], [4.447, 4.85, 8.581], [6.978, 8.853, 1.25], [9.128, 1.167, 6.113], [9.283, 2.706, 10.285], [2.005, 5.653, 3.859], [3.581, 10.053, 3.605], [1.621, 8.417, 3.941], [10.208, 7.297, 1.598], [5.686, 4.519, 2.115], [9.013, 9.203, 3.953], [4.752, 5.104, 5.413], [8.648, 0.146, 9.263], [7.142, 5.972, 6.884], [5.543, 0.073, 9.234], [1.356, 4.717, 9.363], [6.203, 0.523, 5.102], [7.257, 6.537, 3.662], [3.797, 2.506, 10.408], [1.535, 3.4, 1.282], [7.855, 5.647, 9.631], [3.702, 9.473, 0.735]]}}, "structure_relaxed_by_dft": {"cubic_cell_side_angstrom": 10.534, "positions_angstrom": {"Al": [[2.347, 6.571, 7.028], [1.745, 8.133, 9.787], [8.513, 1.15, 2.382], [8.146, 8.853, 6.844]], "Hf": [[1.813, 3.302, 6.465], [5.196, 7.833, 8.756], [3.124, 6.169, 1.104], [3.308, 0.263, 6.556], [0.986, 0.497, 1.343], [5.636, 0.968, 1.857], [10.05, 6.299, 5.103], [3.544, 2.921, 3.58], [9.301, 4.661, 1.902], [9.373, 3.715, 7.384], [6.306, 2.608, 7.691], [0.96, 1.073, 8.766]], "O": [[7.96, 10.162, 5.581], [0.197, 4.737, 6.182], [0.004, 5.249, 3.331], [5.48, 6.715, 4.5], [5.779, 4.555, 6.909], [8.753, 6.218, 0.749], [4.999, 3.038, 9.067], [1.475, 10.194, 7.418], [2.723, 4.501, 2.345], [9.633, 1.372, 7.953], [2.852, 7.181, 2.943], [2.562, 4.917, 7.637], [7.475, 0.328, 1.209], [7.476, 4.694, 2.774], [6.672, 7.921, 7.11], [4.548, 1.157, 3.507], [7.187, 1.512, 3.522], [7.021, 0.942, 8.565], [4.299, 9.659, 8.001], [1.557, 6.918, 5.478], [8.153, 5.701, 5.147], [2.785, 1.929, 5.227], [2.903, 4.396, 5.037], [1.405, 9.825, 10.105], [4.031, 7.042, 7.126], [1.718, 1.936, 2.67], [0.583, 3.26, 8.339], [5.3, 3.809, 4.017], [5.066, 6.249, 1.532], [4.493, 0.603, 0.207], [3.059, 4.718, 10.255], [6.31, 8.884, 9.995], [9.05, 9.112, 8.309], [2.609, 1.862, 7.765], [3.512, 7.805, 10.153], [4.832, 2.839, 1.569], [4.661, 9.735, 5.207], [7.685, 8.203, 2.843], [9.488, 8.086, 5.938], [0.138, 2.214, 5.671], [5.184, 1.478, 6.502], [7.902, 2.855, 6.175], [8.048, 3.525, 9.038], [5.956, 6.058, 9.211], [9.955, 0.237, 2.884], [10.007, 0.903, 10.473], [2.263, 9.721, 2.095], [8.827, 5.632, 7.851], [1.914, 1.863, 0.036], [9.001, 2.689, 1.75], [10.342, 7.842, 3.433], [5.097, 9.404, 2.17], [2.022, 10.003, 4.884], [1.363, 7.395, 8.252], [1.225, 7.056, 0.554], [0.073, 4.215, 0.337]], "Zn": [[7.19, 3.424, 4.396], [5.118, 8.054, 5.838], [0.219, 8.752, 7.368], [4.825, 7.633, 2.957], [0.983, 1.061, 4.376], [4.449, 4.84, 8.577], [6.955, 8.814, 1.225], [9.075, 1.124, 6.119], [9.229, 2.681, 10.273], [2.004, 5.643, 3.863], [3.554, 10.047, 3.587], [1.607, 8.393, 3.924], [10.164, 7.337, 1.592], [5.675, 4.508, 2.055], [8.97, 9.18, 3.971], [4.748, 5.115, 5.395], [8.577, 0.137, 9.294], [7.157, 5.932, 6.874], [5.495, 0.091, 9.178], [1.344, 4.733, 9.344], [6.149, 0.56, 5.05], [7.25, 6.512, 3.621], [3.763, 2.516, 10.361], [1.532, 3.399, 1.277], [7.87, 5.632, 9.587], [3.653, 9.469, 0.714]]}}, "run_times": ["melt and quench on the learned potential PET-MAD-S 1.6 (with VASP's single points, to correct its pressure), 6 runs (98 to 100 atoms): 2,955 to 4,076 s each on 16 vCPUs (AMD EPYC, Intel Xeon).", "r²SCAN+rVV10 relaxation in VASP, 6 runs (98 to 100 atoms): 549 to 4,928 s each on 16 vCPUs (AMD EPYC, Intel Xeon).", "r²SCAN response to a field in VASP, 4 runs (98 to 100 atoms): 1,036 to 2,517 s each on 16 vCPUs (AMD EPYC, Intel Xeon).", "r²SCAN+rVV10 force constants in VASP, 4 runs (98 to 100 atoms): 996 to 1,761 s each on 16 vCPUs (AMD EPYC).", "r²SCAN+rVV10 elastic constants in VASP, 6 runs (98 to 100 atoms): 1,980 to 3,574 s each on 16 vCPUs (AMD EPYC, Intel Xeon).", "HSE06 levels in VASP, 4 runs (98 to 100 atoms): 208 to 374 s each on 16 vCPUs (AMD EPYC, Intel Xeon).", "r²SCAN optical spectrum in VASP, 4 runs (98 to 100 atoms): 1,420 to 2,679 s each on 16 vCPUs (AMD EPYC)."]}